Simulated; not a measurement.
{"film": "amorphous InGaZnO₄ of low density (5.24 g/cm³)", "defect": "two H in an oxygen vacancy", "method": "Plane-wave PAW DFT in VASP 6.6.1, with the potentials In_d, Ga_d_GW, Zn, O and H, at 450 eV, in a periodic amorphous cell of about 72 metal atoms, made self-consistent at the one k-point (¼, ¼, ¼). Each run begins with a rough one in PBEsol, which in a charged cell gives a BRMIX warning, as it starts from neutral atoms. Every run is a single point at a structure that r²SCAN relaxed in our DFT code, in a cell that a learned potential had quenched. A defect's structure is a minimum from a search about one site. It needn't be the lowest there, nor its charge the stable one. The cell has one defect for about 100 O, and a uniform background cancels any charge. Its O are matched to the perfect film's by the least movement, which also names any vacant site, and a distance from the defect is from the nearest of that site and its H. r²SCAN and LAK are meta-GGAs, and HSE06 is a screened hybrid. A quadrupole coupling, as NMR sees it, is C_Q = eQV_zz/h, where V_zz is the largest principal value in size of the electric field gradient at the nucleus, with the atoms at rest and no spin. η is that tensor's asymmetry, from 0 to 1, and near 1 the sign of C_Q means little. Q is 2.85783 for ²H, −25.58 for ¹⁷O, 772 for ¹¹⁵In, 107 for ⁷¹Ga and 122 for ⁶⁷Zn, in mb (Pyykkö, Mol. Phys. 116, 1328, 2018), the last good to 8%. The cores are frozen, so their polarisation is left out. The atoms described are any H, any hydroxyl's O, the nearest metal to any H on metal and, where electrons are trapped, the nearby metal or pair of metals whose spheres gain most s electrons in r²SCAN. Beside an H, those must also match the metals that hold the electrons in our DFT code. If that leaves no O or no metal, the most changed one is added, which is that within 4 Å whose 1s level the defect moves most, up or down. In, Ga and Zn count as bonded to O within 2.65, 2.35 and 2.5 Å, and to H within 2.45, 2.2 and 2.25, and H to O within 1.3.", "film's_making": "The film is modelled by 8 cubic, periodic and stoichiometric cells of 168 atoms, with no surface and no hydrogen of their own. A learned potential cooled each from a melt, at 10 K/ps from 1,900 to 700 K, in a swollen box that it then released, which left it less dense, with wider voids. r²SCAN relaxed the cells to zero pressure, though a cube keeps a shear stress of about 1 GPa, and aged them: it put a vacancy (neutral, and +2) or a proton at each O, or a hydride beside each metal atom, relaxed, undid that and relaxed again, and kept any form that was over 0.04 eV lower with no O–O or metal–metal bond. A wider search can still find lower ones. A sputtered or ALD film isn't made so, and its structure may differ.", "known_errors": "Against PySCF's r²SCAN with all electrons in 11 small molecules, the gradients at In, Ga and Zn were on average 10 to 12% too small with the usual potentials, and 2 to 4% with semicore ones, which free the next s and p shells. With either they were about 4% too small at O, and 3% too large at H. In four cells of amorphous InGaZnO₄, semicore potentials raised In's by 10%, Ga's by 9% and Zn's by 4%. No value here is corrected for that. In five defects' cells with the usual potentials, a cutoff of 600 eV or four k-points moved an element's in r²SCAN by under 1% on average. No larger cell was tried, and no second code has repeated a film.", "lab_check": "Against seven measured couplings of Zn, Ga and O in crystalline oxides and hydroxides, r²SCAN's median miss was 20%, which misses our bar of 15%, LAK's 20% and HSE06's 18%. r²SCAN's were 20 to 26% too small at three Ga, 43% at the one Zn, and up to 17% too large at three O. With semicore potentials, which we tried afterwards, its median miss was 18%. We found none at In or H, or in a film.", "series": "Quadrupole couplings: pairs of H in oxygen vacancies in amorphous InGaZnO₄ of low density (5.24 g/cm³)", "cell": {"name": "cell 7, site 142", "atoms_with_no_defect": "In24 Ga24 Zn24 O96", "side_Å": 13.43, "film's_density_g/cm³": 5.24}, "charge": "0", "hydrogen_is": "two H on metals", "metals_about_the_vacant_site_in_the_perfect_film": "Ga2Zn2", "atoms_within_4_Å_of_the_defect_or_described_below,_by_their_numbers_in_this_cell,_xyz_in_Å": "the vacant site: 0.05 -0.10 -0.31; H 167: 0.00 0.00 0.00; H 168: 0.14 -2.14 -2.07; Ga 41: 0.53 -0.98 1.13; Zn 58: -1.27 -1.43 -2.32; Zn 59: -0.64 1.74 0.37; In 16: 1.97 -3.86 -2.76; O 166: 0.64 2.46 -0.85; Ga 37: 1.94 1.37 -1.56; O 129: 0.55 0.06 2.64; Ga 32: 2.18 -1.04 -3.61; O 106: -2.43 1.38 -0.16; O 91: 2.88 0.27 -0.46; O 156: 3.02 -2.07 -2.36; O 144: 1.54 -2.47 -4.58; O 86: -0.68 -2.36 1.54; O 163: 1.25 0.39 -2.99; O 138: -2.62 -2.01 -1.04; O 151: -1.88 -2.12 -4.28; O 78: 1.98 -2.07 0.92; O 145: 0.26 -4.80 -3.48; O 136: -1.71 0.50 -2.92; In 14: -0.42 -3.46 -4.99; Zn 64: 3.27 -1.68 -0.46; O 141: -1.38 2.59 2.04; O 110: 2.32 -4.76 -0.82; O 92: -2.26 -0.19 2.84; In 4: -2.16 -3.39 0.47; Ga 44: -2.74 1.65 -1.93; O 143: -1.37 -5.06 -0.44; In 10: -0.91 1.25 3.57; In 1: 1.65 -4.08 1.01; Zn 62: -0.05 1.44 -3.95; Ga 43: -1.78 -1.95 2.95", "about_this_form": ["The film doesn't go back once this defect is undone, so its changes include a lasting rearrangement."], "nuclei": [{"nucleus": "²H of atom 167", "is": "an H on metal", "neighbours_(and_how_many_O_each_metal_has)": "Ga at 1.59 Å (3 O), Zn at 1.89 Å (3 O); nearest O at 2.68 and 2.70 Å", "C_Q_MHz": {"r²SCAN": 0.072, "LAK": 0.075, "HSE06": 0.073}, "η": {"r²SCAN": 0.25, "LAK": 0.24, "HSE06": 0.27}}, {"nucleus": "²H of atom 168", "is": "an H on metal", "neighbours_(and_how_many_O_each_metal_has)": "Zn at 1.61 Å (3 O); nearest O at 2.89 and 2.90 Å", "C_Q_MHz": {"r²SCAN": 0.06, "LAK": 0.062, "HSE06": 0.062}, "η": {"r²SCAN": 0.05, "LAK": 0.06, "HSE06": 0.05}}, {"nucleus": "¹⁷O of atom 110", "is": "the most changed O within 4 Å", "neighbours_(and_how_many_O_each_metal_has)": "In at 2.07 Å (4 O), In at 2.16 Å (5 O), In at 2.18 Å (6 O)", "from_the_defect_Å": 3.63, "in_the_perfect_film": "In at 2.11 Å (4 O), Zn at 2.17 Å (4 O), In at 2.25 Å (5 O), In at 2.29 Å (6 O)", "moved_from_there_Å": 0.35, "in_the_perfect_film_in_r²SCAN": {"C_Q_MHz": 3.1, "η": 0.97}, "C_Q_MHz": {"r²SCAN": 4.74, "LAK": 4.42, "HSE06": 4.96}, "η": {"r²SCAN": 0.23, "LAK": 0.17, "HSE06": 0.25}}, {"nucleus": "⁷¹Ga of atom 41", "is": "the nearest metal to an H on metal", "neighbours": "O at 1.83, 1.83 and 1.88 Å; H at 1.59 Å; nearest metal Zn at 3.06 Å", "from_the_defect_Å": 1.59, "in_the_perfect_film": "O at 1.82, 1.82, 1.85 and 1.86 Å; nearest metal Ga at 3.09 Å", "moved_from_there_Å": 0.13, "in_the_perfect_film_in_r²SCAN": {"C_Q_MHz": -13.8, "η": 0.64}, "C_Q_MHz": {"r²SCAN": 17.2, "LAK": 17.2, "HSE06": 17.7}, "η": {"r²SCAN": 0.79, "LAK": 0.79, "HSE06": 0.83}}, {"nucleus": "⁶⁷Zn of atom 58", "is": "the nearest metal to an H on metal", "neighbours": "O at 1.94, 2.06 and 2.17 Å; H at 1.61 Å; nearest metal Zn at 2.89 Å", "from_the_defect_Å": 1.61, "in_the_perfect_film": "O at 1.85, 1.94, 2.03 and 2.16 Å; nearest metal Ga at 2.73 Å", "moved_from_there_Å": 1.57, "in_the_perfect_film_in_r²SCAN": {"C_Q_MHz": 27.9, "η": 0.96}, "C_Q_MHz": {"r²SCAN": 25.1, "LAK": 25.4, "HSE06": 25.9}, "η": {"r²SCAN": 0.75, "LAK": 0.73, "HSE06": 0.78}}], "other_atoms_within_4_Å": {"columns": "the atom (and its neighbours), its distance from the defect in Å, C_Q in MHz in the perfect film in r²SCAN, the same here in r²SCAN, LAK and HSE06, and η here in r²SCAN", "rows": ["Zn 59 (3 O and 1 H, was 4 O) 1.89 36.3 -27.4 -27.6 -28.4 0.99", "In 16 (5 O) 2.60 222 234 230 249 0.93", "O 166 (InGaZn) 2.68 5.13 5.39 5.01 5.58 0.55", "Ga 37 (4 O) 2.70 -16.1 -14.4 -14.6 -15.0 0.84", "O 129 (In2Ga) 2.70 4.45 4.49 4.09 4.72 0.59", "Ga 32 (4 O) 2.78 16.2 -17.5 -17.6 -18.3 0.77", "O 106 (InGaZn, was InGaZn2) 2.80 2.39 4.94 4.53 5.11 0.32", "O 91 (InGaZn) 2.86 -5.37 -3.85 -3.59 -4.04 0.96", "O 156 (InGaZn) 2.89 4.33 3.36 3.08 3.58 0.38", "O 144 (In2GaZn) 2.90 -1.98 -2.40 -2.22 -2.51 0.69", "O 86 (InGa2) 2.90 4.81 4.46 4.15 4.67 0.20", "O 163 (Ga2Zn) 2.91 5.19 5.53 5.24 5.66 0.71", "O 138 (InGaZn) 2.95 5.17 4.71 4.32 4.95 0.21", "O 151 (In2Zn2, was In2Zn) 3.00 5.27 2.73 2.39 2.94 0.85", "O 78 (InGaZn) 3.01 4.84 4.06 3.71 4.29 0.91", "O 145 (In2Zn, was In2Zn2) 3.02 6.05 6.09 5.52 6.41 0.42", "O 136 (GaZn3, was GaZn2) 3.20 3.59 -2.70 -2.53 -2.86 0.43", "In 14 (5 O) 3.25 -261 -229 -226 -244 0.45", "Zn 64 (5 O) 3.54 9.4 20.2 20.5 20.3 0.40", "O 141 (In2GaZn) 3.58 2.39 2.83 2.56 2.94 0.75", "O 92 (InGa2) 3.63 4.77 4.99 4.63 5.18 0.27", "In 4 (5 O) 3.65 184 172 171 180 0.74", "Ga 44 (4 O) 3.67 -12.4 -9.3 -9.2 -9.6 0.54", "O 143 (In2Zn) 3.68 2.95 3.53 3.09 3.77 0.48", "In 10 (5 O) 3.90 177 160 157 172 0.52", "In 1 (4 O) 3.94 -350 -379 -375 -402 0.98", "Zn 62 (4 O) 3.95 28.5 -23.6 -23.7 -24.3 0.86", "Ga 43 (4 O) 3.96 20.0 19.5 19.5 19.9 0.69"]}, "run_times": ["r²SCAN ground state, with core levels and field gradients, in VASP, 2 runs (168 to 169 atoms): 525 to 619 s each on 16 vCPUs (AMD EPYC, Intel Xeon).", "LAK ground state, with core levels and field gradients, in VASP (169 atoms): 574 s on 16 vCPUs (AMD EPYC).", "HSE06 ground state, with core levels and field gradients, in VASP (169 atoms): 3,176 s on 16 vCPUs (AMD EPYC)."]}